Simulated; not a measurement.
{"formula": "Ni6SnGe", "space_group": "P-6m2", "property": "optical response and colour of a metal", "method": {"name": "r²SCAN", "program": "dft", "known_error": "In our tests on 21 metals, its reflectance near 633 nm missed the measured one by 4 percentage points in the median, but by 19 to 28 in copper, TiN and AuAl₂, and in an earlier test by 38 in VN."}, "notes": ["The spectrum is that of independent particles, without local fields or spin–orbit coupling. The free electrons' damping isn't calculated, but taken as 0.1 eV. The transitions between bands are smeared by 0.1 eV, and their lifetimes, which would smooth peaks and dips, are left out.", "A reflectance is a flat surface's at normal incidence, and the colour is that of its mirror reflection in daylight. They and ε are means over polarisations. The film is free-standing and has that mean ε, and the sunlight is AM1.5G. The sphere is far smaller than the wavelength, and a value for a range is a mean over photon energy.", "The lowest plasmon is taken as the first energy at which ε₁ rises through zero with an ε₂ under 2, or under 5 if that zero is sharp. The strongest peak of energy loss can lie far higher. Over 8 eV ε₁ often grazes zero, so the plasmon can be many eV wide, and another zero could have counted. Its energy hasn't been tested against measurement."], "structure": {"cell": {"a": 5.144, "c": 4.125}, "sites": [["Ni", "3j", 0.5002, 0.4998, 0], ["Ni", "3k", 0.8262, 0.1738, 0.5], ["Sn", "1a", 0, 0, 0], ["Ge", "1d", "1/3", "2/3", 0.5]], "relaxed_in": "r²SCAN", "starting_structure": "a calculated one from the Alexandria database"}, "values": {"unscreened_plasma_energy_of_free_electrons_eV": 4.07, "least_unscreened_plasma_energy_over_polarisations_eV": 3.24, "polarisation_of_plasmon_and_onset": "along c", "lowest_plasmon_eV": 17.42, "interband_onset_eV": null, "reflectance_percent": {"450 nm": 49, "550 nm": 59, "633 nm": 60, "650 nm": 60}, "permittivity_at_633_nm": {"ε1": -5.8, "ε2": 19}, "interband_ε2": {"0.5 eV": 73, "0.75 eV": 40, "1 eV": 36, "1.25 eV": 46, "1.5 eV": 30, "2 eV": 18, "3 eV": 7.8, "5 eV": 11}, "plasmonic_quality_−ε1/ε2_at_633_nm": 0.31, "colour_CIELAB": {"L*": 81, "a*": -3, "b*": 9, "C*": 10}, "sunlight_absorbed_by_an_opaque_piece_percent": 38, "daylight_through_a_10_nm_film_percent": 27, "width_of_hyperbolic_range_eV": 0.0, "absorption_of_a_small_sphere_in_water_um2_per_um3": {"400 to 700 nm": 23, "700 to 1350 nm": 4.2}, "mean_interband_ε2_from_800_to_2500_nm": 43}, "ground_state": {"method": "r²SCAN", "program": "dft", "energy_above_hull_meV_per_atom": 50, "magnetic_order": "none"}, "notes_on_the_results": {"notes": ["The free electrons' plasma energy is 4.07 eV (3.2 across c and 5.3 along c). The plasmon is given for light polarised along c, where the crystal conducts best. That polarisation's ε₁ first rises through zero at 3.03 eV, but with an ε₂ of 7.3 that is too damped to count as a plasmon. The lowest zero that is sharp, or has little loss, is the plasmon at 17.42 eV.", "Up to 8 eV, the mean ε₂ of the transitions between bands has local peaks of 46 at 1.2 eV and 11 at 5.0 eV. For light polarised along c, the ε₂ of the transitions between bands is already over 1 at 0.3 eV, the lowest energy that is looked at, so no onset is given. A clear window, in which it stays under 1 just above the plasmon, is looked for only where the plasmon lies under 5 eV.", "Between 0.5 and 5 eV, a small sphere of it in water absorbs with its most prominent peak at 3.04 eV, where its cross-section for each volume is 38 μm² per μm³ and ε is −1.5 + 7.9i for the polarisation that absorbs most. The sphere's plasmon needs ε₁ near −3.5 and a small ε₂.", "From 5.15 eV to 6.01 eV, ε₁ is negative for one polarisation and positive for another, and that is the widest of several such stretches. But to count as hyperbolic it has to be larger in size than ε₂ in both, and no such range is 0.05 eV wide. Within that stretch it comes nearest at 5.76 eV, where ε is −1.3 + 8.3i across c and 1.8 + 9.7i along c.", "The remaining notes are on the crystal's structure and ground state.", "Another structure of this formula, one built by analogy with a form of Ni₆GeSi, in space group P4/mmm, lies 40 meV per atom below the crystal."]}, "run_times": {"this_property": ["r²SCAN single point with independent-particle optics (8 atoms, 891 k-points, 132 bands, k·p interpolation between the k-points): 2.7 min on 4 vCPUs (Intel Xeon)."]}}